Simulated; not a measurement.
{"formula": "WPd2", "space_group": "Immm", "property": "Bader charges", "method": {"name": "r²SCAN, with Bader's analysis of the density", "program": "our DFT code", "known_error": "In our tests on over 100 crystals, our DFT code's and VASP's mean charges of an element differed by 0.01 e in the median, and by about 0.3 e at most, in perchlorates, where our DFT code's match a calculation with all the electrons."}, "notes": ["A Bader charge is not an oxidation state: in a salt it's usually smaller, and in an alloy it also counts how the atoms share the space.", "Our own script averages the atoms' charges, and gives any maximum of the density on a bond between two like atoms of a non-metal or metalloid to those atoms.", "Electrons between the atoms, as in an electride, count as an atom's unless the density has a maximum there.", "The values leave out spin–orbit coupling."], "structure": {"cell": {"a": 2.754, "b": 3.937, "c": 8.206}, "sites": [["W", "2a", 0, 0, 0], ["Pd", "4i", 0, 0, 0.3349]], "relaxed_in": "r²SCAN", "starting_structure": "a calculated one, made by putting other elements into a structure from the Materials Project or the Crystallography Open Database and relaxing it with the learned potential PET-OMat"}, "values": {"mean_charges_e": {"W": 0.9, "Pd": -0.45}, "mean_basin_volumes_Å3": {"W": 14.3, "Pd": 15.1}}, "ground_state": {"method": "r²SCAN", "program": "our DFT code", "energy_above_hull_meV_per_atom": 43, "magnetic_order": "none"}, "run_times": {"this_property": ["Our DFT code, r²SCAN single point with Bader charges (3 atoms, 4,608 k-points): 19 s on 4 vCPUs (AMD EPYC)."]}}